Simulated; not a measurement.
{"step": "Hf(NH)Br4* → Hf(NH)Br3* + Br*", "face": "HfN(100)", "about": "Part of a network of reactions for the thermal atomic layer deposition of HfN on itself. The slab was cut from the crystal at rev-vdW-DF2's lattice (a = 4.529 Å), and is 6.9 Å thick, with its lowest 50% of atoms held and Hf and N outermost. In rev-vdW-DF2 it had the lowest surface energy of 6 endings with the film's own formula, of 6 low-index faces that aren't polar, each in its smallest cell. In rev-vdW-DF2's tests of this slab with Cl, CO and an adatom, a finer k-mesh than the energies' moved an energy of adsorption by up to 0.02 eV (1.1%), a wider cell (where the site was the same) by 0.01 eV (0.6%), and more held layers by 0.07 eV (3.0%), where the percentages are of those energies' mean size. Its low work function can bring the program's warning of density in the vacuum, but 7.5 Å more vacuum moved the energies of NH₃, NH₂ and Br by at most 0.001 eV (0.1% of their binding). Vibrations are taken on a rigid slab, so by the reduced mass the stretch of a bond to one of its N, other than H's, can be a quarter or more too low.", "method": "Plane-wave PAW DFT in our DFT code. rev-vdW-DF2 made the structures and vibrations, from starts that learned potentials proposed, and r²SCAN+rVV10, optB88-vdW and RPBE are single points on those structures. optB88-vdW is close kin to rev-vdW-DF2, so their agreement shows little, and RPBE has no dispersion, so it binds large fragments too weakly. A star marks what is adsorbed. Each fragment is alone in its cell on a clean face, where a film that grows is crowded and rough. Energies are electronic, with no zero-point energy unless they say so. The slab is Hf40N40, with its lowest 40 atoms held, in a cell of 1.03 nm² by 25 Å, with a dipole correction. Its k-mesh is 2×2 shifted for structures and 3×3 for energies, which are extrapolated from a Gaussian smearing of 0.2 eV. Each energy had a search for lower electronic states. rev-vdW-DF2's also tested for a magnet, and the other methods have spin only where it found one. Wavenumbers are with the slab held still, so by the reduced mass the stretch of a bond to one of its atoms is too low, by up to about half where that atom is much the lighter. Reactants and products are each at their lowest found, and apart, from runs that aren't among those timed here. Atoms count as bonded within 1.22 times the sum of their covalent radii plus 0.1 Å, and hollows of different stacking aren't told apart.", "search": "The learned potential PET-MAD began 18 scans and 40 guesses with the bonds half made, and refined the lowest, which it also tried at 24 other places. Another learned potential climbed from 32 copies of the lowest tops. DFT tried 3 of the lowest paths, and a lower one may exist. Moves between sites and conformers are taken to be faster than the step. One calculator jumped between all these structures, which is the likely cause of any warning on its trajectory's energy.", "known_errors": ["Against 15 barriers of small molecules on Ru, Rh, Ir and NiAl, derived from measurements (three are those of functionals that match molecular beams, one of them RPBE), the mean absolute error was 0.41 eV (46% of the mean size) in rev-vdW-DF2, 0.50 (55%) in r²SCAN+rVV10, 0.35 (39%) in optB88-vdW and 0.16 (18%) in RPBE. On average rev-vdW-DF2 put the 7 from the gas 0.56 eV (77%) too low, the 5 splittings on the surface 0.29 eV (31%) too low and the 3 recombinations 0.28 eV (22%) too high. In rev-vdW-DF2, 29 differences between them of over 0.2 eV (0.87 on average) were 58% off, and 86% had the right sign. So rev-vdW-DF2 missed our pass mark (0.2 eV and 25%, with differences under 50% off and 85% right in sign). RPBE met it. Trends between faces are barely tested. No measured case had a halogen, a precursor or a large ligand, or was on Mo or a silicide.", "In all 26 whole reactions that were checked against tabulated enthalpies (of metal halides, carbonyls and RuO₄), all four methods put the way from the gaseous precursor to the film too far uphill, by a mean 1.6 to 1.9 eV a molecule (47% to 57% of the mean size). Their spread doesn't show this error, and how it's shared among the steps is unknown.", "A random 162 steps were searched again on PET-MAD alone, about three times as hard and from another seed. In rev-vdW-DF2 its top was over 0.1 eV lower (about 14% of a typical barrier) in 24, and that much higher in 11. Only 10 of the lower ones were converged saddles that lead to the products, and those were at most 0.5 eV lower.", "As a test of the program alone, VASP made r²SCAN+rVV10 single points on the same structures for 1099 steps of smaller fragments without spin. Its barriers differed from our DFT code's by a mean 0.004 eV (0.6% of their mean size), and by at most 0.03."], "outcome": "The top is a saddle that was converged on DFT's forces, with a negative curvature along its mode. DFT relaxations from its two sides gave the structures before and after it. Those could stop at 0.05 eV/Å, so either may be a shelf and no true minimum.", "top_above_the_reactants_eV": {"rev-vdW-DF2": 0.39, "r²SCAN+rVV10": 0.43, "optB88-vdW": 0.37, "RPBE": 0.37, "range": "0.06 eV, 15% of their mean size (0.06 eV without RPBE)"}, "reaction_energy_eV": {"rev-vdW-DF2": -0.66, "r²SCAN+rVV10": -0.73, "optB88-vdW": -0.67, "RPBE": -0.61, "range": "0.12 eV, 18% of their mean size (0.07 eV without RPBE)", "signs": "agree"}, "rates": {"about": "By transition-state theory, at kT/h over the highest in free energy of the top and the two sides, with no tunnelling, diffusion or count of equivalent paths. Where two fragments meet, a constant is per site, and is to be multiplied by both coverages. The adsorbate's atoms vibrate harmonically on a rigid slab, with imaginary modes and those under 50 cm⁻¹ raised to that, which understates the entropy of what is loosely bound.", "°C": [200, 300, 400], "forward": {"rev-vdW-DF2_zero_point_change_to_the_top_eV": 0.0, "rev-vdW-DF2_prefactor_over_the_top_at_300_°C_per_s": "2.3e+12", "log10_rate_constant_per_s": {"rev-vdW-DF2": [8.3, 9.0, 9.5], "r²SCAN+rVV10": [7.8, 8.6, 9.2], "optB88-vdW": [8.5, 9.2, 9.6], "RPBE": [8.5, 9.2, 9.7], "range": [0.7, 0.6, 0.5], "range_without_RPBE": [0.7, 0.6, 0.4]}}, "backward": {"rev-vdW-DF2_zero_point_change_to_the_top_eV": 0.01, "rev-vdW-DF2_prefactor_over_the_top_at_300_°C_per_s": "1.8e+12", "log10_rate_constant_per_s": {"rev-vdW-DF2": [1.0, 3.0, 4.4], "r²SCAN+rVV10": [-0.2, 2.0, 3.5], "optB88-vdW": [1.2, 3.1, 4.4], "RPBE": [1.8, 3.6, 4.9], "range": [2.0, 1.6, 1.4], "range_without_RPBE": [1.4, 1.1, 0.9]}}}, "in_rev-vdW-DF2": {"apart": {"Hf(NH)Br4*": "Hf to 4 Hf and 1 N; Br to 1 Hf (×3); N to 1 Hf", "Hf(NH)Br3*": "Hf to 4 Hf and 1 N; Br to 1 Hf (×3); N to 1 Hf", "Br*": "Br to 1 Hf"}, "along_the_path": {"before": {"eV_against_the_top_on_the_structures_mesh": -0.4, "parting_Hf1–Br5_Å": 2.88, "bonded": "Hf to 4 Hf and 1 N; Br to 1 Hf (×3); N to 1 Hf"}, "top": {"eV_against_the_top_on_the_structures_mesh": 0.0, "parting_Hf1–Br5_Å": 4.38, "bonded": "Hf to 4 Hf and 1 N; Br to 1 Hf (×3); N to 1 Hf"}, "after": {"eV_against_the_top_on_the_structures_mesh": -0.83, "parting_Hf1–Br5_Å": 5.83, "bonded": "Hf to 4 Hf and 1 N; Br to 1 Hf (×4); N to 1 Hf"}}, "at_the_top": {"bonds_to_the_slab_Å": {"Hf1–N(s)": [2.27], "Hf1–Hf(s)": [3.16, 3.36, 3.39, 3.5], "Br3–Hf(s)": [2.69], "Br4–Hf(s)": [2.7], "Br5–Hf(s)": [2.66], "N6–Hf(s)": [2.09]}, "own_bonds_Å": {"Hf1–Br2": 2.55, "Hf1–Br3": 2.71, "Hf1–Br4": 2.71, "Hf1–N6": 1.98, "N6–H7": 1.02}, "bader_charge_e": -1.55, "bader_charges_e": {"Hf1": 2.01, "Br2": -0.61, "Br3": -0.63, "Br4": -0.63, "Br5": -0.65, "N6": -1.41, "H7": 0.37}, "work_function_eV": {"clean": 2.87, "with_it": 4.85}, "d_band_centre_of_the_bonded_atoms_when_clean_eV": 1.44, "largest_move_of_a_slab_atom_Å": 0.26, "wavenumbers_cm-1": "13i 20 40 51 55 63 80 91 108 139 147 159 166 174 223 226 449 496 622 666 3425", "structure_Å": "Hf1 0.00 0.00 2.43; Br2 -0.35 -0.69 4.86; Br3 -2.48 1.07 2.63; Br4 2.31 -1.40 2.64; Br5 -3.23 -2.95 2.52; N6 0.90 1.75 2.20; H7 1.19 2.36 2.97; Hf(s) 0.99 1.91 0.12; Hf(s) 2.01 -1.18 -0.03; Hf(s) -2.11 0.89 -0.03; Hf(s) -1.11 -2.21 -0.04; N(s) -0.05 -0.14 0.17; Hf(s) -4.09 -3.18 0.01"}}, "run_times": ["a search for a fragment's poses with the learned potential PET-MAD (87 atoms): 529 s on 16 vCPUs (AMD EPYC).", "a search for a step's saddles with the learned potential PET-MAD (87 atoms): 576 s on 16 vCPUs (Intel Xeon).", "rev-vdW-DF2 search for a saddle and its ends in our DFT code, with the learned potential PET-MAD choosing the steps, 2 runs (87 atoms): 608 to 1,100 s each on 16 vCPUs (AMD EPYC).", "rev-vdW-DF2 relaxation of a slab in our DFT code (80 atoms): 41 s on 16 vCPUs (AMD EPYC).", "rev-vdW-DF2 single point on a slab in our DFT code, with a search for lower electronic states, 3 runs (80 to 87 atoms): 50 to 641 s each on 16 vCPUs (AMD EPYC, Intel Xeon).", "r²SCAN+rVV10 single point on a slab in our DFT code, with a search for lower electronic states, 2 runs (80 to 87 atoms): 185 to 269 s each on 16 vCPUs (AMD EPYC, Intel Xeon).", "optB88-vdW single point on a slab in our DFT code, with a search for lower electronic states, 2 runs (80 to 87 atoms): 68 to 183 s each on 16 vCPUs (AMD EPYC, Intel Xeon).", "RPBE single point on a slab in our DFT code, with a search for lower electronic states, 2 runs (80 to 87 atoms): 60 to 85 s each on 16 vCPUs (AMD EPYC).", "searches for saddles and their ends with a learned potential, and not DFT (87 atoms): 26 s on one shared H100.", "rev-vdW-DF2 force constants of an adsorbate by finite differences in our DFT code, 2 runs (87 atoms): 373 to 584 s each on 16 vCPUs (AMD EPYC)."]}